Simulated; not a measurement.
{"formula": "Pt13B2", "space_group": "P-1", "property": "plasma frequency and Fermi velocity", "method": {"name": "r²SCAN", "program": "The DFT code and BoltzTraP2 26.3.1", "known_error": "In our tests on 28 metals, its plasma frequencies missed the measured ones by 13% in the median and were mostly too high, most of all in the magnets Fe and FeSn, at 1.7 and 2.6 times the measured."}, "notes": ["The sums over the Fermi surface are at 300 K, without spin–orbit coupling. The plasma frequency is Drude's, unscreened. All electrons are taken to have one mean free path λ, which isn't calculated. Correlations that make electrons heavier are left out."], "caution": "Some of these results are doubtful; see the notes after them.", "values": {"plasma_frequency_eV": 6.88, "rms_fermi_velocity_1e5_m_per_s": 7.02, "resistivity_times_mean_free_path_1e-16_ohm_m2": 7.72, "lowest_plasma_frequency_eV": 6.52, "highest_plasma_frequency_eV": 7.14, "resistivity_times_mean_free_path_along_best_axis_1e-16_ohm_m2": 7.32, "resistivity_times_mean_free_path_along_worst_axis_1e-16_ohm_m2": 8.38}, "structure": {"cell": {"a": 5.322, "b": 6.13, "c": 7.285, "alpha": 98.58, "beta": 94.05, "gamma": 102.51}, "sites": [["Pt", "1a", 0, 0, 0], ["Pt", "2i", 0.0785, 0.387, 0.8464], ["Pt", "2i", 0.1582, 0.7664, 0.6915], ["Pt", "2i", 0.2313, 0.1557, 0.5479], ["Pt", "2i", 0.3063, 0.5478, 0.3854], ["Pt", "2i", 0.3868, 0.9184, 0.2307], ["Pt", "2i", 0.4695, 0.3115, 0.072], ["B", "2i", 0.2182, 0.2006, 0.2669]], "relaxed_in": "r²SCAN", "starting_structure": "a calculated one from the Alexandria database"}, "ground_state": {"method": "r²SCAN", "program": "dft", "energy_above_hull_meV_per_atom": 24, "magnetic_order": "none"}, "notes_on_the_results": {"notes": ["The plasma frequency is 7.14 eV at 16° from [1−1−1], 6.97 at 13° from [111] and 6.52 at 11° from [01−1], with a root mean square of 6.88. On their own k-mesh, these sums have 0.56 states per eV and atom at the Fermi level.", "The resistivity times λ is 7.32 × 10⁻¹⁶ Ω m² at 17° from a, 7.53 at 7° from [111] and 8.38 at 8° from [01−1], with a harmonic mean of 7.72.", "These figures aren't quite converged: between the two densest k-meshes that were used, the lowest, the middle and the highest plasma frequency differ by 0.32, 0.49 and 0.31 eV, and their root mean square by 5%.", "A check of the slopes at some points suggests that the interpolation makes the plasma frequency about 4% too low."]}, "run_times": {"this_property": ["r²SCAN single point with band energies, 27 runs (15 atoms, 210 k-points): from 24 s (bands at 320 k-points) to 61 s (bands at 750 k-points) on 16 vCPUs (AMD EPYC), summing to 21 min.", "BoltzTraP2, band interpolation and Boltzmann transport, 3 runs (15 atoms, 10 bands): from 4 s (181 irreducible k-points) to 10 s (1,276 irreducible k-points) on 4 vCPUs (Intel Xeon), summing to 20 s.", "BoltzTraP2, band interpolation and Boltzmann transport, 2 runs (15 atoms, 10 bands): 28 s (3,676 irreducible k-points) and 4.5 min (10,502 irreducible k-points) on 32 vCPUs (AMD EPYC).", "Together these used 8.2 vCPU-hours."]}}